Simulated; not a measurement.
{"formula": "Hf3Ni12Zn", "space_group": "P4/mmm", "property": "orbital make-up of the electronic states", "method": {"name": "r²SCAN, with Löwdin's projections of the states", "program": "our DFT code", "known_error": "In our tests on 61 crystals, our DFT code and VASP agreed within 0.05 eV on a centre and 1 point on a share nine times in ten, but another choice of orbitals often changes a share by 10 to 60% of itself, and typically moves a centre by 0.1 eV, or by 0.3 for an early metal's d and 0.7 for a metal's p."}, "notes": ["Our DFT code projects the states on free atoms' orbitals, made orthogonal by Löwdin's method, and our own script averages over energy, so counts and shares are approximate.", "A shell's centre is the mean energy of the middle 80% of its filled states, over all its element's atoms, and its marks are the means around their 10% and 90% points. Its count includes its share of the bonds, so a formally empty shell has one too.", "In our tests against measurement (in arXiv:1505.05245 and arXiv:2007.11150), r²SCAN put the d states of Zn and Cd 1.6 to 3.2 eV too high.", "Energies are from the Fermi level, and states are counted down to −12 eV, or −17 for Hf 5d and Zn 3d. A shell may have gaps between its marks, so its centre is a mean and needn't be a level. Weight in a distant band can pull a mark far out, and the centre too.", "Densities of states are of both spins, and are converged to about 5%, except beside narrow peaks and in dips. Those at the Fermi level are averaged over about 0.1 eV, so beside a steep edge they take in its tail.", "The rest of the states lies in shells that aren't named, such as most elements' outer s, or in no orbital, as between the atoms. Most metals' empty p shells aren't projected on, so their neighbours' counts and shares take in part of that weight.", "These states are calculated without spin–orbit coupling, which would split Hf 5d.", "The remaining notes are on the crystal's structure and ground state.", "r²SCAN can give a metal moments that are too large, or that the real one lacks, and can choose the wrong order."], "caution": "The crystal's structure or ground state is in some doubt; see the notes after the results.", "values": {"filled_shells": {"Hf 5d": {"electrons_per_atom": 3.3, "centre_eV": -3.24, "lower_mark_eV": -5.0, "upper_mark_eV": -1.2}, "Ni 3d": {"electrons_per_atom": 8.9, "centre_eV": -1.99, "lower_mark_eV": -3.6, "upper_mark_eV": -0.7}, "Zn 3d": {"electrons_per_atom": 10.0, "centre_eV": -7.17, "lower_mark_eV": -7.3, "upper_mark_eV": -6.4}}, "states_at_the_fermi_level_per_eV_per_atom": 0.26, "mean_states_per_eV_per_atom_in_ranges_from_the_fermi_level": {"−1.5 to 0 eV": 1.71, "−0.3 to 0 eV": 0.47, "0 to 0.3 eV": 0.3, "0 to 1.5 eV": 0.51}, "shares_at_the_fermi_level_percent": {"Ni 3d": 74, "Hf 5d": 8, "the rest": 18}, "states_at_the_fermi_level_per_eV_per_atom_of_its_element": {"Hf 5d": 0.11, "Ni 3d": 0.25, "Zn 3d": 0.011}}, "structure": {"cell": {"a": 3.673, "c": 14.464}, "sites": [["Hf", "1a", 0, 0, 0], ["Hf", "2g", 0, 0, 0.2585], ["Ni", "1c", 0.5, 0.5, 0], ["Ni", "1d", 0.5, 0.5, 0.5], ["Ni", "2h", 0.5, 0.5, 0.2549], ["Ni", "4i", 0, 0.5, 0.1278], ["Ni", "4i", 0, 0.5, 0.3848], ["Zn", "1b", 0, 0, 0.5]], "relaxed_in": "r²SCAN", "starting_structure": "a calculated one from the Alexandria database"}, "ground_state": {"method": "r²SCAN", "program": "our DFT code", "energy_above_hull_meV_per_atom": 17, "magnetic_order": "ferromagnetic", "kind_of_order_is_decided_in_this_method": false}, "notes_on_the_results": {"notes": ["Within 1.5 eV of the Fermi level the density of states, per eV and atom and averaged over about 0.1 eV, is highest (2.79) at −1.35 eV. Within 1.5 eV of the Fermi level it is lowest (0.080) at +0.50 eV.", "The remaining notes are on the crystal's structure and ground state.", "The magnetic order is undecided, since the lowest states are too close to rank with confidence."]}, "run_times": {"this_property": ["Our DFT code, r²SCAN single point with density of states (16 atoms, 300 k-points, 1,620-point k-mesh for the density of states, spin-polarised): 68 s on 16 vCPUs (AMD EPYC)."]}}